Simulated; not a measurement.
{"formula": "MnInCrS4", "space_group": "Imma", "property": "altermagnetism and spin splitting", "method": {"name": "r²SCAN", "program": "dft", "known_error": "Its classing of a given order agreed with a second analysis for all 137 antiferromagnets in our tests, so it is as sure as the calculated order and structure."}, "notes": ["These values belong to the calculated collinear order, which may well not be the real one, and another order would have others.", "The remaining notes are on the crystal's structure and ground state.", "r²SCAN can choose the wrong magnetic order, or give one to a crystal that really has none."], "caution": "The crystal's structure or ground state is in some doubt; see the notes after the results.", "structure": {"cell": {"a": 7.292, "b": 7.422, "c": 10.474}, "sites": [["Mn", "4e", 0, 0.25, 0.6264], ["In", "4a", 0, 0, 0], ["Cr", "4c", 0.25, 0.25, 0.25], ["S", "8h", 0, 0.0265, 0.2493], ["S", "8i", 0.2462, 0.25, 0.0189]], "relaxed_in": "r²SCAN", "starting_structure": "a calculated one from the Materials Project"}, "values": {"is_altermagnet": false, "largest_spin_moment_within_a_sphere_μB": 4.17, "best_other_order_less_best_altermagnet_meV_per_magnetic_atom": -15}, "ground_state": {"method": "r²SCAN", "program": "dft", "energy_above_hull_meV_per_atom": 23, "magnetic_order": "antiferromagnetic"}, "notes_on_the_results": {"notes": ["In the calculated order, spins are parallel out to 3.65 Å, and opposed in 1/3 of the Cr–Mn pairs at 4.34 Å and in none of the Mn–Mn pairs at 4.47 Å. The real crystal's pattern can be another.", "It isn't an altermagnet, since a translation takes one spin's atoms to the other's, which makes the two spins' bands the same at every k-point. Of the orders that were searched, the best altermagnet lies 15 meV per Mn or Cr atom higher. That compares the best order of each sort on the structure and k-points of the search's rougher runs, and so leaves out what each gains by relaxing.", "The remaining notes are on the crystal's structure and ground state.", "Without a U, the gap in r²SCAN of a compound with moments on an open d shell can be several times too narrow."]}}